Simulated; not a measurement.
{"formula": "AgPF6", "space_group": "R-3m", "property": "band gap under pressure", "method": {"name": "r²SCAN+rVV10, from cells of slightly less and more volume with the shape and atoms relaxed, at 0 K", "program": "dft", "known_error": "In our tests of r²SCAN on nine mostly stiff crystals without moments, the gap's dE/d ln V was on average 1.0 eV from the measured one and its dE/dP 7 meV per GPa, though a soft crystal's error per GPa can be many times that."}, "notes": ["The remaining notes are on the crystal's structure and ground state.", "r²SCAN+rVV10 puts Cu's and Ag's filled d levels too high, so such a compound's gap is typically 1 to 2 eV too narrow, and can close."], "caution": "Some of these results are doubtful; see the notes after them.", "values": {"gap_slope_with_pressure_meV_per_GPa": 16.9, "gap_slope_with_log_volume_eV": -0.76, "least_direct_gap_slope_with_log_volume_eV": -0.87, "hydrostatic_bulk_modulus_GPa": 45.2}, "structure": {"cell": {"a": 6.956, "c": 6.546}, "sites": [["Ag", "3a", 0, 0, 0], ["P", "3b", 0, 0, 0.5], ["F", "18h", 0.1091, 0.8909, 0.6439]], "relaxed_in": "r²SCAN+rVV10", "starting_structure": "a calculated one from the Alexandria database"}, "ground_state": {"method": "r²SCAN+rVV10", "program": "dft", "energy_above_hull_meV_per_atom": 0, "band_gap_eV": 4.09, "magnetic_order": "none"}, "notes_on_the_results": {"notes": ["With 2% less and more volume (steps of 0.02 in ln V), and the shape and atoms relaxed, the pressure changes by +0.97 and −0.83 GPa, which is a bulk modulus of 45.2 GPa. Each 1% of volume changes a by 0.39% and c by 0.21%.", "The r²SCAN+rVV10 gap changes by +17 meV when squeezed and by −14 meV when stretched, so dE/d ln V is −0.76 eV and dE/dP is 16.9 meV per GPa.", "The least direct gap changes by +19 meV when squeezed and by −16 meV when stretched, so its dE/d ln V is −0.87 eV and its dE/dP is 19.3 meV per GPa.", "A small strain leads to a lower energy, so the structure may be unstable, and these results are for it with its symmetry kept.", "A slope of under 1 eV in the volume is within the method's error, so even its sign is unsure.", "The remaining notes are on the crystal's structure and ground state.", "The crystal's relaxation began in space group C2/m with 8 atoms in the primitive cell, and ended within 0.03 Å of the higher symmetry of space group R-3m.", "The crystal's strongest bonds, judged by their lengths, formed layers before its relaxation, and now form a three-dimensional network."]}, "run_times": {"this_property": ["r²SCAN+rVV10 relaxation in a fixed cell, 9 runs (8 atoms, 378 k-points): from 6 s (1 step) to 18 s (5 steps) on 16 vCPUs (AMD EPYC), summing to 93 s.", "r²SCAN+rVV10 single point with band energies, 3 runs (8 atoms, 96 k-points): from 7 s (bands at 89 k-points) to 10 s (bands at 100 k-points) on 4 vCPUs, summing to 26 s.", "Together these used 27 vCPU-minutes."]}}